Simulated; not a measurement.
{"formula": "CuNbO3F", "space_group": "P-1", "property": "band gap", "method": {"name": "HSE06, without phonons or spin–orbit coupling", "program": "dft", "known_error": "In our tests on nine magnetic oxides of copper, HSE06's gap was always wider than the measured one, by 1.4 eV on average."}, "notes": ["Whether the gap is direct is judged in the zone of the magnetic cell, which is twice as large as the crystal's primitive cell and folds its bands.", "Excitations within a partly filled d shell can absorb light far below this gap.", "The remaining notes are on the crystal's structure and ground state.", "r²SCAN can choose the wrong magnetic order, or give one to a crystal that really has none."], "values": {"band_gap_eV": 4.03, "gap_type": "indirect", "least_direct_gap_eV": 4.2, "sizes_of_the_largest_moments_within_atomic_spheres_μB": {"Cu": 0.77, "O": 0.11}}, "structure": {"cell": {"a": 3.779, "b": 6.622, "c": 6.593, "alpha": 66.78, "beta": 86.76, "gamma": 81.32}, "sites": [["Cu", "2i", 0.2133, 0.3551, 0.1914], ["Nb", "2i", 0.235, 0.164, 0.7798], ["O", "2i", 0.1759, 0.3954, 0.8879], ["O", "2i", 0.2212, 0.3078, 0.4893], ["O", "2i", 0.2517, 0.9179, 0.1457], ["F", "2i", 0.3332, 0.85, 0.7587]], "relaxed_in": "r²SCAN", "starting_structure": "a measured one from the Crystallography Open Database"}, "ground_state": {"method": "r²SCAN", "program": "dft", "energy_above_hull_meV_per_atom": 27, "band_gap_eV": 1.75, "magnetic_order": "antiferromagnetic"}, "run_times": {"this_property": ["HSE06 single point with band energies (24 atoms, 24 k-points, bands at 3 k-points, spin-polarised): 8.9 min on 16 vCPUs (AMD EPYC)."]}}